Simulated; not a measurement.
{"formula": "FeAuAl2", "space_group": "P4/mmm", "property": "Bader charges", "method": {"name": "r²SCAN, with Bader's analysis of the density", "program": "our DFT code", "known_error": "In our tests on over 100 crystals, our DFT code's and VASP's mean charges of an element differed by 0.01 e in the median, and by about 0.3 e at most, in perchlorates, where our DFT code's match a calculation with all the electrons."}, "notes": ["A Bader charge is not an oxidation state: in a salt it's usually smaller, and in an alloy it also counts how the atoms share the space.", "Our own script averages the atoms' charges, and gives any maximum of the density on a bond between two like atoms of a non-metal or metalloid to those atoms.", "Electrons between the atoms, as in an electride, count as an atom's unless the density has a maximum there.", "The values leave out spin–orbit coupling.", "The remaining notes are on the crystal's structure and ground state.", "r²SCAN puts the magnetic metals Cr, Fe and Co too low in energy beside many of their compounds, so one that has been made can seem unstable, most of all where that element is among its competing phases.", "r²SCAN can give a metal moments that are too large, or that the real one lacks, and can choose the wrong order."], "values": {"mean_charges_e": {"Fe": -0.76, "Au": -2.41, "Al": 1.58}, "mean_basin_volumes_Å3": {"Fe": 16.3, "Au": 25.4, "Al": 7.6}}, "structure": {"cell": {"a": 4.145, "c": 3.311}, "sites": [["Fe", "1a", 0, 0, 0], ["Au", "1c", 0.5, 0.5, 0], ["Al", "2e", 0, 0.5, 0.5]], "relaxed_in": "r²SCAN", "starting_structure": "a calculated one from the Alexandria database"}, "ground_state": {"method": "r²SCAN", "program": "our DFT code", "energy_above_hull_meV_per_atom": 91, "magnetic_order": "antiferromagnetic"}, "run_times": {"this_property": ["Our DFT code, r²SCAN single point with Bader charges (8 atoms, 720 k-points, spin-polarised): 61 s on 4 vCPUs (Intel Xeon)."]}}